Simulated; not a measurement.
{"formula": "Mg2Cd2TeSe3", "space_group": "C2", "property": "point defect", "of": {"defect": "Cd vacancy"}, "method": {"name": "HSE06 supercell at one k-point, with the atoms held where r²SCAN+rVV10 left them after a search in PBEsol, and corrected for its size", "program": "VASP 6.6.1, with our DFT code for the band gap and the permittivities, and pydefect 0.10.1 for the correction", "known_error": "This sort of defect wasn't checked systematically, but donors' levels deeper than 0.1 eV were 0.3 eV from measured ones on average, and anion vacancies' 0.5 eV; it binds localised holes less deeply than our study in r²SCAN, by up to 2 eV in the widest gaps."}, "notes": ["Charges from +4 to −2 were calculated, in a supercell of 48 atoms whose images lie 11.5 Å apart. There, at one mean-value k-point, away from Γ, VASP relaxed 47 defect structures with PBEsol, and then, with r²SCAN+rVV10, the best at each charge that the defect held. A relaxation stops, often at its first step in the second functional, once it is predicted to gain under 4 meV more in the first or 8 meV in the second, and that gain is counted. One that runs out of steps may have up to 50 meV left. The size correction (after Kumagai and Oba) uses a static permittivity of 8.2 to 8.3 by axis.", "At a charge of 0 or above, the vacancy's holes can bond the anions around it in many ways. So further starting structures brought those anions together, or moved one towards the empty site. The most promising new structures, if any, were also relaxed in r²SCAN+rVV10, and count where it finds them clearly lower. A still lower one isn't ruled out.", "The remaining notes are on the crystal's structure and ground state.", "The gap in r²SCAN+rVV10 is typically 20 to 30% too narrow, by our tests.", "With spin–orbit coupling a gap in r²SCAN+rVV10 is usually too narrow, so it needn't be nearer the real one than the gap without."], "caution": "Some of these results are doubtful; see the notes after them.", "structure": {"cell": {"a": 13.672, "b": 6.128, "c": 6.129, "beta": 116.44}, "sites": [["Mg", "4c", 0.132, 0, 0.3975], ["Cd", "4c", 0.128, 0.4753, 0.8691], ["Te", "2a", 0, 0.7496, 0], ["Se", "2b", 0, 0.2245, 0.5], ["Se", "4c", 0.25, 0.2359, 0.2595]], "relaxed_in": "r²SCAN+rVV10", "starting_structure": "a calculated one from the Open Quantum Materials Database"}, "values": {"host_band_gap_eV": 2.38, "stable_charges": [2, 0, -1, -2], "further_charges_may_be_stable": true, "transition_levels": [{"charges": "+2/0", "above_valence_band_eV": 0.78, "below_conduction_band_eV": 1.6}, {"charges": "0/-1", "above_valence_band_eV": 1.03, "below_conduction_band_eV": 1.36}, {"charges": "-1/-2", "above_valence_band_eV": 1.25, "below_conduction_band_eV": 1.14}]}, "ground_state": {"method": "r²SCAN+rVV10", "program": "our DFT code", "energy_above_hull_meV_per_atom": 49, "magnetic_order": "none"}, "notes_on_the_results": {"notes": ["VASP then ran HSE06 on six of the defect's structures and on the perfect cell, with the atoms held. Those are the states that were stable in r²SCAN or might become so, and the hybrid hasn't tested any other charge. The valence-band top is the perfect cell's highest level, moved by r²SCAN's step from its k-point to the true top, and the gap of 2.4 eV is HSE06's by our DFT code. These values leave out spin–orbit coupling, which narrows the ground state's gap by 0.15 eV.", "As the Fermi level rises through the gap, the defect's charge goes from +2 to 0, then −1, then −2. (+2/0) lies 0.78 eV above the valence-band top and 1.60 eV below the conduction-band bottom. It takes more than one electron at once, and there the charge +1 lies at most 0.78 eV higher (which is what a free hole adds to the charge of 0), so the size of any negative U isn't known. (0/−1) lies 1.03 eV above the valence-band top and 1.36 eV below the conduction-band bottom. (−1/−2) lies 1.25 eV above the valence-band top and 1.14 eV below the conduction-band bottom.", "Counting from the valence-band top, the study from r²SCAN+rVV10's energies, in the same gap, has (+2/−1) unsettled at 0.61 eV; (−1/−2) at 1.59 eV. That study's energy at a charge of −1 isn't plain r²SCAN's, whose self-interaction tends to spread a carrier. The trapped hole's energy is taken from its orbital, as calculated in the same structure without that carrier.", "At a charge of −2, its 3 nearest Se (at first 2.66 Å away) move about 0.15 Å inwards, and its nearest Te (at first 2.79 Å away) moves about 0.4 Å inwards. At a charge of −1, with one unpaired electron and 71% of the atoms' spin on one Te, its 3 nearest Se (at first 2.66 Å away) move about 0.2 Å inwards, and its nearest Te (at first 2.79 Å away) moves about 0.05 Å inwards. At a charge of 0, its 3 nearest Se (at first 2.66 Å away) move by 0.2 to 0.6 Å inwards, and its nearest Te (at first 2.79 Å away) moves about 0.7 Å inwards, and one Se and one Te have formed a bond of 2.61 Å. At a charge of +2, one Te atom nearby moves 3.3 Å, into the empty site, and then has 3 Se at 2.73 to 2.77 Å.", "With self-interaction taken out, the study in r²SCAN traps a hole 1.59 eV from the valence-band top, at a charge of −1. Methods can differ by half an eV or more on such a carrier, even on one structure.", "At a charge of +2 it has in effect become Te on Cd's site beside a vacancy of Te. No barrier to that change was calculated, so a plain vacancy may persist, with other levels. Only the nearest neighbours are listed, so longer bonds may be left out.", "The charge −1 is stable by only 0.11 eV, which is within this method's error, so it may not be stable at all."]}, "run_times": {"this_property": ["Our DFT code, r²SCAN single point, 2 runs (8 atoms): 8 s (36 k-points) and 30 s (200 k-points) on 4 vCPUs.", "Our DFT code, r²SCAN single point with band energies (8 atoms, 36 k-points, bands at 106 k-points): 9 s on 16 vCPUs (AMD EPYC).", "Our DFT code, r²SCAN single point with band energies, 2 runs (8 atoms): 8 s (75 k-points, bands at 4 k-points) and 13 s (36 k-points, bands at 5 k-points) on 4 vCPUs.", "Our DFT code, HSE06 single point (8 atoms, 48 k-points): 44 s on 16 vCPUs (AMD EPYC).", "Our DFT code, r²SCAN DFPT Γ-point phonons, permittivity and Born charges with their ground state (8 atoms, 72 k-points, 7×7×7 k-mesh for the density and further k-points of its own for the field's response): 2.6 min on 16 vCPUs (AMD EPYC).", "pydefect, finite-size charge corrections, 52 runs: 2 to 4 s each on 4 vCPUs (AMD EPYC), summing to 2.6 min.", "Its runs, timed or not, include those on the perfect crystal, and the semilocal search for the defect's structures."]}}